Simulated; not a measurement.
{"series": "The residual resistivity of Al2Lu (C15) as it loses its order", "what_changes": "the long-range chemical order, and lastly the lattice", "about": "These values are gathered from the members' own records, and the series may have further members that aren't given here. A pair of members is compared in the methods that have both. The methods disagree on it if two put it in opposite orders, each by more than any stated margin, and it's otherwise too close to tell if one is within that margin. Signs are counted likewise. A percentage is null where the mean size is within the margin. Agreement between methods doesn't show that they're right.", "quantities": [{"quantity": "the residual resistivity, in µΩ·cm", "methods_and_checks": [{"for": ["an order of 0.76", "an order of 0.01"], "about": "The Kubo–Greenwood formula on plane-wave DFT in VASP, with our own extrapolation from an added scattering rate η to none, in three random supercells of about 200 sites, with their atoms at rest after relaxations by a learned potential and then PBEsol. The cells' scatter leaves a value unsure by several per cent or more, in all the methods alike, so close members' order is unsure. We didn't calculate whether a crystal would hold so much disorder. We compared about 680 of our results with about 3 defects for each 100 sites, in PBEsol, with the dilute limit by another method and program, which they needn't match exactly. In hosts with ample carriers, about 530 defects with no spin gave a median of 0.99 times that limit, with four fifths between 0.78 and 1.22 times, and all between 0.3 and 2.5. Another 70 weak scatterers, whose limit is under 5 µΩ·cm, gave 0.8 to 2.3 times, and 34 that were run with spin 0.2 to 1.9. In semimetals and other hosts with few carriers, 46 gave 0.1 to 3.3 times. That leaves out the cases that we call unresolved and ten whose guests lay in another place, and no larger amount was compared. The functionals share these errors, so their spread is no bound on them. This method narrowly passed its lab check on crystals. r²SCAN (or PBEsol, for three with moments) was off by a factor of 1.32 on average, where our limit for passing is 1.35, against the measured residual resistivities of 21 crystals with 2 to 26% of vacancies or solutes. It gave 0.6 to 1.3 times the measured value, but 3.5 times for one nitride whose perfect crystal is unstable. It put in the right order all ten pairs that differ only in amount, and whose measured values differ by over 20%. None had interstitials or exchanged atoms, and none was of NiAl, TiN, Ru, Mo, Rh or Ir."}, {"for": ["amorphous"], "about": "The Kubo–Greenwood formula on plane-wave DFT in VASP, with our own extrapolation from an added scattering rate η to none, in three glasses of about 140 atoms that a learned potential quenched, with their atoms at rest after relaxations by a learned potential and then PBEsol. The cells' scatter leaves a value unsure by several per cent or more, in all the methods alike, so close members' order is unsure. We haven't tested the size of the glass's cell, or the speed of its quench. This method missed its lab check on glasses. r²SCAN (or PBEsol, for one with moments) was off by a factor of 1.5 on average, where our limit for passing is 1.35, against the measured resistivities of 14 amorphous alloys of transition metals with Si, Al or N. It was too low for 12 of them, and sevenfold too low for the richest in Si. It also put two of Ti with Si in the wrong order, among three pairs that differ only in composition. All were of two elements, only one had N, and none had Cu, Ru, Rh, Ir, B, C, O or two transition metals."}], "members": [{"member": "an order of 0.76", "r²SCAN": 116.0, "PBEsol": 115.0, "LDA": 117.0}, {"member": "an order of 0.01", "note": "In the relaxation up to 89% of a cell's atoms on sites moved by over 0.6 Å, so the lattice has partly rebuilt itself, and the name says only how it began. A cell changed its shape by 7%, which a film's surroundings might not allow.", "r²SCAN": 126.0, "PBEsol": 122.0, "LDA": 123.0}, {"member": "amorphous", "r²SCAN": 137.0, "PBEsol": 132.0, "LDA": 133.0}], "agreement": {"margin": 2.0, "all methods": {"on_each_member's_sign": {"agree": 3, "disagree": 0}, "on_each_pair's_order": {"agree": 3, "disagree": 0}}, "PBEsol against r²SCAN": {"on_each_member's_sign": {"agree": 3, "disagree": 0}, "on_each_pair's_order": {"agree": 3, "disagree": 0}, "mean_difference": -3.33, "mean_absolute_difference_as_percent_of_the_mean_size": 2.6, "mean_absolute_difference_in_changes_between_members_as_percent_of_their_mean_size": 19.0}, "LDA against r²SCAN": {"on_each_member's_sign": {"agree": 3, "disagree": 0}, "on_each_pair's_order": {"agree": 3, "disagree": 0}, "mean_difference": -2.0, "mean_absolute_difference_as_percent_of_the_mean_size": 2.1, "mean_absolute_difference_in_changes_between_members_as_percent_of_their_mean_size": 23.8}}}]}